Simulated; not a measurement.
{"formula": "HfFeZn11", "space_group": "C2/m", "property": "Bader charges", "method": {"name": "r²SCAN, with Bader's analysis of the density", "program": "our DFT code", "known_error": "In our tests on over 100 crystals, our DFT code's and VASP's mean charges of an element differed by 0.01 e in the median, and by about 0.3 e at most, in perchlorates, where our DFT code's match a calculation with all the electrons."}, "notes": ["Sites are numbered by element in the order of the structure's list, and are given only where an element's atoms differ by 0.05 e or more.", "A Bader charge is not an oxidation state: in a salt it's usually smaller, and in an alloy it also counts how the atoms share the space.", "Our own script averages the atoms' charges, and gives any maximum of the density on a bond between two like atoms of a non-metal or metalloid to those atoms.", "Electrons between the atoms, as in an electride, count as an atom's unless the density has a maximum there.", "The values leave out spin–orbit coupling.", "The remaining notes are on the crystal's structure and ground state.", "r²SCAN puts the magnetic metals Cr, Fe and Co too low in energy beside many of their compounds, so one that has been made can seem unstable, most of all where that element is among its competing phases.", "r²SCAN can give a metal moments that are too large, or that the real one lacks, and can choose the wrong order."], "structure": {"cell": {"a": 5.055, "b": 12.295, "c": 6.464, "beta": 111.77}, "sites": [["Hf", "2a", 0, 0, 0], ["Fe", "2c", 0, 0, 0.5], ["Zn", "2d", 0, 0.5, 0.5], ["Zn", "4e", 0.25, 0.25, 0], ["Zn", "8j", 0.1081, 0.3943, 0.2127], ["Zn", "8j", 0.1601, 0.1715, 0.3553]], "relaxed_in": "r²SCAN", "starting_structure": "a calculated one from the Alexandria database"}, "values": {"mean_charges_e": {"Hf": 1.49, "Fe": -0.08, "Zn": -0.13}, "charges_of_unlike_sites_e": {"Zn1": -0.12, "Zn2": -0.14, "Zn3": -0.17, "Zn4": -0.08}, "mean_basin_volumes_Å3": {"Hf": 16.4, "Fe": 13.0, "Zn": 14.3}}, "ground_state": {"method": "r²SCAN", "program": "our DFT code", "energy_above_hull_meV_per_atom": 35, "magnetic_order": "antiferromagnetic"}, "run_times": {"this_property": ["Our DFT code, r²SCAN single point with Bader charges (26 atoms, 240 k-points, spin-polarised): 2.0 min on 16 vCPUs (AMD EPYC)."]}}